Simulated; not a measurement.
{"formula": "Sr7CaPt2O12", "space_group": "R32", "property": "Pockels effect", "method": {"name": "r²SCAN perturbation theory for χ⁽²⁾, the Raman tensors, the Born charges and the vibrations at Γ, in a clamped cell at 0 K and at low optical frequency", "program": "The DFT code, with our own scripts for combining those by Veithen, Gonze and Ghosez's formula", "known_error": "In our tests on ten bulk crystals with gaps over 1.5 eV in r²SCAN, a main entry was typically 16% from the measured one and 0.6 to 1.3 times it, but three or four times off against films of AlN and GaN, and other entries were rougher."}, "notes": ["r is in Voigt's notation, with x along a and z along c. Symmetry gives the entries that aren't listed, and all change sign in the inverted crystal.", "Each largest value is over all polarisations of the light and directions of the field. The field's sense, which isn't given, is the one that makes r positive, and its parts' signs follow that.", "A field E changes the refractive index n by −n³rE/2.", "A direction in square brackets is a lattice vector's.", "The values leave out spin–orbit coupling.", "The remaining notes are on the crystal's structure and ground state.", "In our tests on compounds of Rh, Ir, Pd, Pt or Au with oxygen or a halogen, the gap in r²SCAN was typically 30 to 50% narrower than HSE06's, which may itself be too wide."], "values": {"largest_r_pm_per_V": 0.42, "largest_n3r_pm_per_V": 3.51, "largest_n3r_over_the_permittivity_along_the_field_pm_per_V": 0.26, "of_the_largest_r": {"light_polarised": "at θ = 80° from z and φ = −30° from x", "field": "along [110]", "electrons_part_pm_per_V": 0.1, "ions_part_pm_per_V": 0.31, "clamped_permittivity_along_the_field": 13.5, "vibrations_that_give_most": [{"frequency_cm-1": 158, "part_pm_per_V": 0.21, "kinetic_energy": "96% on Sr"}, {"frequency_cm-1": 96, "part_pm_per_V": 0.21, "kinetic_energy": "74% on Sr and 14% on O"}, {"frequency_cm-1": 139, "part_pm_per_V": -0.18, "kinetic_energy": "52% on Sr and 34% on Pt"}]}, "r_pm_per_V": {"r11": -0.4, "r41": 0.07}, "electrons_parts_pm_per_V": {"r11": -0.11, "r41": 0.0}, "ions_parts_pm_per_V": {"r11": -0.3, "r41": 0.07}, "refractive_indices_for_light_polarised": {"across c": 2.035, "along c": 2.101}}, "structure": {"cell": {"a": 9.743, "c": 11.711}, "sites": [["Sr", "3a", 0, 0, 0], ["Sr", "9d", 0.3672, 0, 0], ["Sr", "9e", 0.635, 0, 0.5], ["Ca", "3b", 0, 0, 0.5], ["Pt", "6c", 0, 0, 0.2536], ["O", "18f", 0.0256, 0.1838, 0.1513], ["O", "18f", 0.0254, 0.8441, 0.6425]], "relaxed_in": "r²SCAN", "starting_structure": "a guess, made by putting other elements into another crystal's structure, and relaxing or resizing it with learned potentials"}, "ground_state": {"method": "r²SCAN", "program": "dft", "energy_above_hull_meV_per_atom": 2, "magnetic_order": "none"}, "notes_on_the_results": {"notes": ["The electrons' response keeps r²SCAN's own gap, which is about 2.7 eV on its k-mesh, though a mesh can miss the band edges. The cell is clamped, as above its acoustic resonances, so the part that a piezoelectric strain adds is left out.", "The product n³r is largest for about the same light and field as r.", "The ratio of n³r to the clamped permittivity along the field is largest for about the same light and field as r."]}, "run_times": {"this_property": ["r²SCAN DFPT Raman tensors and χ⁽²⁾ with their ground state (22 atoms, 4×4×4 k-mesh, further k-points of its own for the field's response): 1.8 min on 16 vCPUs (Intel Xeon).", "r²SCAN DFPT Γ-point phonons, permittivity and Born charges with their ground state (22 atoms, 54 k-points, further k-points of its own for the field's response): 1.8 min on 16 vCPUs (Intel Xeon).", "Together these used 58 vCPU-minutes."]}}